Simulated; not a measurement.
{"material": "amorphous SiO₂/largely crystalline HfO₂ with an oxide layer of 75% U and 25% B", "family": "dipole layers between amorphous silica and largely crystalline hafnia", "design": {"dopant": "U", "codopant": "B", "share": 25}, "added_cations_1e14_per_cm2": {"B": 1.81, "U": 5.44}, "method": "Learned potentials made this structure. NEP89 quenched the two films, and PET-MAD relaxed them, and then, with every mass set to 25 u, melted the middle of the stack at 5000 K, held it at 3200 K for 4.5 ps, cooled it to 1400 K in 9 ps and then to 100 K, and relaxed it. r²SCAN at 500 eV (PAW, Γ point, dipole correction) then relaxed it for up to 12 steps, towards 0.12 eV/Å. Atoms tagged 0 stayed where the potentials put them, and those tagged 2 moved as one body. The undoped stacks' and crystalline oxides' values were calculated beforehand in the DFT code, with the same PAW files. A threshold shift is the vacuum step of a blank, which is the same stack with a layer of HfO₂, less this stack's.", "check_against_measurements": "This method missed its check: for six elements, differences between mean shifts were 0.32 V off, where 0.25 was allowed and predicting no change gives 0.44. That supports a large change's direction, and not its size. The other quantities are unchecked. No measured shift was compared for B. No measured shift was compared for U.", "limits": "There is no silicon channel, gate metal or fixed charge, and the layer was put at the interface by hand. The potentials have no explicit long-range electrostatics. PET-MAD's energies favour large dipoles more than r²SCAN's do, so it probably exaggerates differences between layers. The slab's free faces can set its gap. The melt's height is fixed by an assumed volume for each oxide, which the added thickness mostly repeats.", "note": "This is one small glass. Its step scatters from glass to glass by 0.6 to 1.2 V, depending on the layer, so only the mean of many is a prediction. A state's shares are as the DFT code divides it among the atoms, and another division would give other shares.", "zero_of_the_shifts": "The blank only adds HfO₂ to HfO₂, which should shift nothing, yet its vacuum step lies 0.26 ± 0.05 V from that of the stack with no layer, for an unknown cause. So the zero of these shifts is unsure by about that much, and those from the blank were mostly more negative than the measured ones.", "threshold_shift_of_all_cells_V": {"mean": -0.336, "standard_error": 0.064, "cells": 117, "mean_from_the_stack_with_no_layer": -0.076}, "r2SCAN": {"vacuum_step_hafnia_less_silica_eV": -1.098, "slab_gap_eV": 1.08, "highest_filled_state_shares": {"Si": 0.0, "O": 0.78, "Hf": 0.03, "U": 0.18, "B": 0.0}, "lowest_empty_state_shares": {"Si": 0.0, "O": 0.09, "Hf": 0.0, "U": 0.91, "B": 0.0}, "threshold_shift_V": -0.168, "largest_force_left_eV_per_angstrom": 0.09, "dopants": {"B": {"effective_coordination_number": 3.46, "oxygen_bond_angstrom": 1.42, "share_of_its_oxygens_on_Si": 0.57, "share_of_its_oxygens_on_Hf": 0.43}, "U": {"effective_coordination_number": 4.52, "oxygen_bond_angstrom": 2.003, "share_of_its_oxygens_on_Si": 0.19, "share_of_its_oxygens_on_Hf": 0.62}}, "Si_O_Si_bridges": 40, "oxygens_on_one_Si": 16, "O_O_bonds": 0}, "structure_from_the_learned_potentials": {"cell_angstrom": [10.5, 10.5, 30.0], "elements": "Si O Si O O O O O O Si O O Si O O O Si O O O Si O O O Si O O O O O Si O Si Si Si Si Si Si O O O O O Si Si O O O Si O O Si O Si Si O O Si O Si O O O O Si O O O O O Si O O O O Hf O O O O Hf O O Hf O Hf Hf O O O O O Hf O Hf O Hf O Hf Hf Hf O Hf O Hf O Hf O Hf O O Hf O O Hf O Hf O O O O O O Hf Hf Hf Hf O O O O Hf O O O O O O O O O Hf O O U O O O O O O B U O O O O B O O O O O U O O U O U O O U O", "tags": "11010110011110111000000011111010111100011100100100101001100110111001000112222112122212121111211211121212221122211211221112111221122222221111221211111111111111111111111111111", "positions_angstrom": [[8.791, 3.743, 13.235], [2.186, 9.755, 13.508], [9.562, 9.841, 6.539], [4.007, 9.855, 20.815], [8.583, 8.67, 5.931], [3.44, 4.402, 14.725], [9.001, 2.317, 12.542], [3.155, 3.699, 8.094], [9.185, 4.072, 5.834], [2.381, 6.508, 10.881], [2.812, 0.057, 10.039], [2.652, 1.511, 12.198], [6.319, 7.877, 9.539], [2.905, 9.26, 7.827], [7.076, 9.314, 13.196], [6.343, 3.578, 10.252], [3.264, 9.093, 9.397], [1.441, 1.63, 7.53], [7.373, 2.01, 6.014], [2.531, 6.176, 7.544], [7.741, 3.559, 6.465], [5.068, 5.57, 7.824], [2.299, 7.861, 5.603], [6.284, 1.317, 8.285], [6.526, 6.013, 16.826], [1.766, 2.638, 9.841], [6.522, 6.354, 10.246], [8.628, 7.812, 11.448], [8.773, 10.371, 11.691], [8.574, 0.166, 7.556], [8.982, 6.92, 15.533], [7.752, 3.458, 8.121], [5.507, 9.169, 13.551], [7.103, 2.504, 9.243], [6.511, 4.956, 11.176], [9.277, 1.314, 11.29], [7.122, 0.737, 7.029], [2.515, 6.272, 5.926], [0.587, 4.054, 7.549], [2.438, 8.023, 10.295], [2.543, 7.201, 18.977], [5.436, 5.046, 12.361], [2.121, 0.061, 5.626], [1.067, 1.28, 5.961], [7.773, 9.163, 11.759], [4.037, 5.784, 5.449], [10.129, 0.573, 5.626], [0.916, 2.633, 14.809], [3.575, 5.255, 8.378], [0.416, 9.106, 7.051], [8.742, 3.924, 19.866], [7.108, 8.424, 6.63], [5.358, 9.126, 15.18], [5.492, 5.781, 6.263], [1.964, 9.177, 6.5], [4.663, 10.432, 12.979], [7.628, 7.177, 16.437], [1.657, 3.068, 8.266], [7.347, 8.009, 8.189], [3.186, 0.518, 13.411], [4.769, 8.371, 9.272], [6.373, 9.893, 6.47], [3.357, 5.583, 9.942], [10.022, 9.463, 18.544], [1.925, 1.268, 10.751], [0.985, 2.749, 5.252], [1.237, 5.369, 5.378], [8.331, 1.84, 10.068], [6.233, 7.219, 5.997], [6.572, 4.59, 5.937], [0.334, 4.105, 5.949], [6.731, 9.088, 10.539], [5.796, 8.859, 19.337], [2.326, 8.28, 22.928], [0.563, 3.346, 24.743], [4.075, 7.166, 23.215], [5.82, 5.76, 22.729], [2.782, 6.282, 12.43], [5.679, 1.353, 19.308], [7.579, 0.54, 24.68], [9.563, 0.292, 20.621], [4.071, 3.35, 24.741], [0.569, 0.538, 24.686], [4.068, 1.915, 23.216], [0.785, 6.08, 10.794], [0.575, 7.163, 23.221], [2.203, 6.016, 20.461], [7.567, 3.349, 24.739], [4.639, 4.263, 17.494], [5.716, 2.633, 14.428], [3.976, 1.902, 21.134], [9.415, 1.488, 18.892], [9.317, 4.499, 24.316], [8.647, 6.711, 13.949], [0.481, 3.106, 18.422], [2.313, 0.503, 22.731], [2.193, 0.564, 20.65], [1.332, 6.217, 14.959], [5.716, 5.866, 20.462], [2.317, 4.498, 24.316], [6.055, 10.477, 20.687], [5.819, 3.031, 22.921], [7.69, 8.306, 18.728], [4.067, 5.79, 24.682], [0.565, 1.913, 23.214], [4.081, 8.598, 24.743], [9.484, 5.846, 20.47], [7.488, 6.625, 21.0], [5.82, 4.5, 24.31], [7.574, 8.599, 24.741], [5.825, 8.283, 22.92], [2.668, 0.529, 16.81], [0.531, 6.942, 21.154], [9.318, 5.759, 22.735], [3.781, 8.722, 19.106], [9.999, 8.135, 15.704], [9.328, 9.751, 24.312], [9.328, 8.281, 22.928], [7.614, 1.509, 21.019], [0.501, 1.775, 21.122], [4.063, 1.937, 17.331], [0.58, 8.596, 24.748], [3.762, 4.647, 20.257], [4.346, 6.074, 13.685], [1.457, 8.357, 14.684], [7.57, 1.915, 23.21], [5.828, 9.748, 24.311], [0.726, 9.766, 20.802], [4.16, 7.031, 21.02], [5.822, 0.506, 22.729], [7.566, 5.792, 24.688], [7.575, 7.166, 23.215], [4.071, 0.54, 24.684], [2.316, 3.027, 22.931], [9.323, 0.506, 22.725], [2.311, 5.755, 22.733], [9.366, 0.624, 15.381], [3.939, 9.168, 17.027], [2.254, 2.396, 19.346], [6.821, 2.123, 17.262], [0.569, 5.788, 24.693], [2.326, 9.749, 24.316], [6.142, 6.488, 18.367], [9.317, 3.033, 22.923], [4.218, 2.876, 19.342], [7.808, 9.696, 17.365], [5.532, 5.819, 15.552], [7.929, 9.503, 20.397], [10.254, 4.544, 13.195], [9.521, 5.43, 15.996], [0.964, 1.433, 17.313], [8.656, 4.255, 16.163], [7.678, 2.76, 18.767], [5.074, 7.746, 12.961], [9.328, 3.379, 17.112], [6.108, 3.96, 19.78], [2.633, 10.342, 18.773], [4.254, 8.633, 15.803], [1.355, 9.688, 16.124], [9.07, 6.87, 18.91], [7.353, 4.588, 16.865], [8.008, 4.732, 12.036], [8.346, 3.711, 14.785], [9.754, 10.322, 16.918], [3.409, 7.734, 15.169], [0.332, 1.011, 10.989], [1.193, 4.358, 15.102], [0.709, 4.76, 19.773], [9.849, 6.458, 12.27], [1.565, 4.134, 17.129], [0.398, 7.9, 12.982], [5.001, 3.34, 15.883], [3.308, 1.17, 14.91]]}, "structure_after_r2SCAN": {"cell_angstrom": [10.5, 10.5, 30.0], "elements": "Si O Si O O O O O O Si O O Si O O O Si O O O Si O O O Si O O O O O Si O Si Si Si Si Si Si O O O O O Si Si O O O Si O O Si O Si Si O O Si O Si O O O O Si O O O O O Si O O O O Hf O O O O Hf O O Hf O Hf Hf O O O O O Hf O Hf O Hf O Hf Hf Hf O Hf O Hf O Hf O Hf O O Hf O O Hf O Hf O O O O O O Hf Hf Hf Hf O O O O Hf O O O O O O O O O Hf O O U O O O O O O B U O O O O B O O O O O U O O U O U O O U O", "tags": "11010110011110111000000011111010111100011100100100101001100110111001000112222112122212121111211211121212221122211211221112111221122222221111221211111111111111111111111111111", "positions_angstrom": [[8.75, 3.702, 13.007], [2.326, 9.641, 13.198], [9.562, 9.841, 6.539], [3.907, 9.965, 20.287], [8.583, 8.67, 5.931], [3.423, 4.257, 14.409], [9.055, 2.264, 12.409], [3.155, 3.699, 8.094], [9.185, 4.072, 5.834], [2.348, 6.517, 10.788], [2.859, 0.066, 9.973], [2.702, 1.517, 12.064], [6.296, 7.852, 9.491], [2.905, 9.26, 7.827], [7.168, 9.122, 13.033], [6.254, 3.523, 10.161], [3.278, 9.086, 9.373], [1.441, 1.63, 7.53], [7.373, 2.01, 6.014], [2.531, 6.176, 7.544], [7.741, 3.559, 6.465], [5.068, 5.57, 7.824], [2.299, 7.861, 5.603], [6.284, 1.317, 8.285], [6.463, 5.982, 16.435], [1.75, 2.672, 9.834], [6.508, 6.322, 10.15], [8.703, 7.796, 11.092], [8.824, 10.32, 11.577], [8.574, 0.166, 7.556], [8.94, 6.878, 15.194], [7.752, 3.458, 8.121], [5.564, 9.068, 13.25], [7.088, 2.48, 9.209], [6.453, 4.912, 11.034], [9.314, 1.262, 11.166], [7.122, 0.737, 7.029], [2.515, 6.272, 5.926], [0.587, 4.054, 7.549], [2.414, 8.04, 10.256], [2.464, 7.192, 18.355], [5.387, 5.0, 12.206], [2.121, 0.061, 5.626], [1.067, 1.28, 5.961], [7.843, 9.105, 11.583], [4.037, 5.784, 5.449], [10.129, 0.573, 5.626], [1.01, 2.575, 14.614], [3.575, 5.255, 8.378], [0.416, 9.106, 7.051], [8.8, 3.891, 19.276], [7.108, 8.424, 6.63], [5.381, 9.042, 14.867], [5.492, 5.781, 6.263], [1.964, 9.177, 6.5], [4.782, 10.373, 12.666], [7.547, 7.136, 15.993], [1.657, 3.068, 8.266], [7.347, 8.009, 8.189], [3.302, 0.425, 13.129], [4.751, 8.33, 9.228], [6.373, 9.893, 6.47], [3.391, 5.602, 9.933], [9.699, 9.384, 18.219], [1.944, 1.258, 10.653], [0.985, 2.749, 5.252], [1.237, 5.369, 5.378], [8.338, 1.816, 9.992], [6.233, 7.219, 5.997], [6.572, 4.59, 5.937], [0.334, 4.105, 5.949], [6.705, 9.088, 10.461], [5.72, 8.949, 18.814], [2.212, 8.459, 22.329], [0.45, 3.526, 24.144], [3.961, 7.345, 22.616], [5.707, 5.939, 22.13], [2.628, 6.279, 12.353], [5.663, 1.474, 18.738], [7.466, 0.719, 24.081], [9.42, 0.285, 20.076], [3.957, 3.53, 24.143], [0.456, 0.717, 24.087], [3.955, 2.094, 22.618], [0.78, 6.026, 10.544], [0.461, 7.343, 22.623], [2.079, 6.114, 19.899], [7.453, 3.528, 24.14], [4.65, 4.166, 17.008], [5.699, 2.533, 13.82], [3.918, 2.014, 20.54], [9.116, 1.385, 18.318], [9.204, 4.678, 23.718], [8.631, 6.667, 13.582], [0.266, 3.015, 18.235], [2.2, 0.682, 22.133], [2.094, 0.629, 20.078], [1.369, 6.187, 14.805], [5.603, 5.97, 19.93], [2.203, 4.677, 23.718], [5.91, 10.577, 20.138], [5.705, 3.21, 22.323], [7.66, 8.351, 18.339], [3.954, 5.969, 24.084], [0.451, 2.092, 22.616], [3.968, 8.778, 24.144], [9.389, 5.85, 19.926], [7.391, 6.77, 20.407], [5.706, 4.679, 23.712], [7.461, 8.778, 24.142], [5.712, 8.462, 22.321], [2.483, 0.533, 16.443], [0.401, 7.057, 20.539], [9.204, 5.938, 22.137], [3.715, 8.698, 18.646], [9.957, 8.091, 15.337], [9.214, 9.93, 23.713], [9.215, 8.46, 22.329], [7.512, 1.656, 20.436], [0.325, 1.932, 20.341], [3.959, 1.909, 16.915], [0.466, 8.775, 24.15], [3.698, 4.777, 19.788], [4.306, 6.073, 13.488], [1.463, 8.277, 14.35], [7.457, 2.094, 22.612], [5.714, 9.927, 23.713], [0.616, 9.886, 20.397], [4.044, 7.21, 20.413], [5.709, 0.686, 22.13], [7.452, 5.971, 24.09], [7.461, 7.345, 22.617], [3.958, 0.719, 24.086], [2.202, 3.206, 22.332], [9.21, 0.685, 22.126], [2.198, 5.934, 22.134], [9.272, 0.563, 14.927], [3.858, 9.239, 16.616], [2.21, 2.388, 18.807], [6.704, 2.152, 16.598], [0.455, 5.967, 24.094], [2.213, 9.928, 23.718], [5.96, 6.534, 17.899], [9.204, 3.212, 22.324], [4.119, 3.031, 18.771], [7.654, 9.634, 16.829], [5.525, 5.733, 15.149], [7.751, 9.575, 20.027], [10.215, 4.511, 12.966], [9.494, 5.401, 15.651], [0.755, 1.343, 17.028], [8.608, 4.244, 15.855], [7.508, 2.752, 18.261], [5.05, 7.69, 12.618], [9.269, 3.31, 16.711], [6.062, 4.064, 19.284], [2.433, 10.226, 18.308], [4.238, 8.628, 15.46], [1.252, 9.71, 15.663], [8.938, 6.796, 18.342], [7.359, 4.62, 16.618], [7.979, 4.653, 11.802], [8.194, 3.739, 14.502], [9.588, 10.275, 16.489], [3.426, 7.675, 14.866], [0.36, 0.944, 10.844], [1.198, 4.322, 14.901], [0.654, 4.784, 19.356], [9.811, 6.37, 11.953], [1.441, 4.045, 16.887], [0.362, 7.816, 12.675], [4.972, 3.069, 15.35], [3.43, 1.106, 14.611]]}, "run_times": ["melt and quench of 2 cells with the learned potential PET-MAD, 64 runs (173 atoms): 2,401 to 6,276 s each on 4 vCPUs (AMD EPYC, Intel Xeon).", "r²SCAN relaxation, 126 runs (173 atoms): 574 to 7,458 s each on 16 vCPUs (AMD EPYC, Intel Xeon).", "HSE06 single point, 4 runs (173 atoms): 693 to 2,666 s each on 16 vCPUs (AMD EPYC, Intel Xeon)."]}